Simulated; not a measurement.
{"formula": "SnNbO4", "space_group": "Cm", "property": "electronic permittivity and Born charges", "method": {"name": "HSE06 perturbation theory, with the ions held, on the structure from r²SCAN", "program": "dft", "known_error": "In our tests of HSE06 on 19 crystals without moments, the electronic permittivity was typically 2% from the measured one, and at worst 35% too low."}, "notes": ["Those differ slightly, which adds to the error of any difference between the runs, and can by itself fail a check.", "The indices and the reflectance, at normal incidence, hold well below the gap and above the vibrations, and the polarisability is by Clausius and Mossotti's relation. A single permittivity is a mean over directions, and the single index and the reflectance follow from the mean electronic permittivity. The principal indices are listed lowest first, and the birefringence is their spread.", "Tensors have x along a and y in the plane of a and b, and a Born tensor is that of the atom at its site's listed position, with a row for each direction of the field. An element's sites are numbered in the structure's order.", "The structure's stability wasn't tested in HSE06.", "The values leave out spin–orbit coupling.", "The remaining notes are on the crystal's structure and ground state.", "The gap in r²SCAN is typically 20 to 30% too narrow, by our tests."], "caution": "Some of these results are doubtful; see the notes after them.", "values": {"electronic_permittivity": 5.31, "refractive_index": 2.3, "principal_refractive_indices": [2.274, 2.316, 2.32], "birefringence": 0.046, "reflectance_below_the_gap": 0.156, "electronic_polarisability_Å3_per_formula_unit": 11.2, "electronic_permittivity_tensor": [[5.21, 0, -0.08], [0, 5.36, 0], [-0.08, 0, 5.35]], "born_charges_e": [{"site": "Sn1", "mean": 3.31, "tensor": [[4.0, 0, -0.63], [0, 3.44, 0], [-0.41, 0, 2.5]]}, {"site": "Sn2", "mean": 4.71, "tensor": [[4.97, 0, 0.1], [0, 4.06, 0], [-0.05, 0, 5.09]]}, {"site": "Nb1", "mean": 7.03, "tensor": [[6.06, 0, -0.21], [0, 6.78, 0], [-0.37, 0, 8.24]]}, {"site": "Nb2", "mean": 7.62, "tensor": [[6.65, 0, 0.42], [0, 9.22, 0], [0.38, 0, 6.97]]}, {"site": "O1", "mean": -2.99, "tensor": [[-3.61, 0, 0.51], [0, -1.0, 0], [-0.22, 0, -4.36]]}, {"site": "O2", "mean": -3.01, "tensor": [[-2.84, 0, 1.87], [0, -0.9, 0], [1.64, 0, -5.3]]}, {"site": "O3", "mean": -2.51, "tensor": [[-3.81, 0, -0.62], [0, -1.02, 0], [-0.47, 0, -2.69]]}, {"site": "O4", "mean": -2.66, "tensor": [[-2.77, 0, -1.39], [0, -1.72, 0], [-0.79, 0, -3.48]]}, {"site": "O5", "mean": -2.57, "tensor": [[-2.2, 0, 0.09], [0, -3.1, 0], [0.22, 0, -2.41]]}, {"site": "O6", "mean": -2.93, "tensor": [[-2.04, 0, -0.06], [0, -5.47, 0], [0, 0, -1.29]]}, {"site": "O7", "mean": -3.43, "tensor": [[-1.64, 0, -0.07], [0, -7.5, 0], [-0.03, 0, -1.15]]}, {"site": "O8", "mean": -2.56, "tensor": [[-2.76, 0, -0.01], [0, -2.8, 0], [0.11, 0, -2.11]]}]}, "structure": {"cell": {"a": 13.219, "b": 3.832, "c": 6.277, "beta": 92.77}, "sites": [["Sn", "2a", 0, 0, 0], ["Sn", "2a", 0.4258, 0, 0.5137], ["Nb", "2a", 0.1408, 0, 0.5001], ["Nb", "2a", 0.2807, 0, 0.9718], ["O", "2a", 0.1363, 0, 0.8231], ["O", "2a", 0.1887, 0, 0.2219], ["O", "2a", 0.2797, 0, 0.6095], ["O", "2a", 0.3797, 0, 0.2095], ["O", "2a", 0.4414, 0, 0.8373], ["O", "2a", 0.5977, 0, 0.4812], ["O", "2a", 0.7957, 0, 0.9326], ["O", "2a", 0.9764, 0, 0.5171]], "relaxed_in": "r²SCAN", "starting_structure": "a calculated one from the Alexandria database"}, "ground_state": {"method": "r²SCAN", "program": "dft", "energy_above_hull_meV_per_atom": 103, "magnetic_order": "none"}, "notes_on_the_results": {"notes": ["The field's k-mesh was a little too coarse. So HSE06's response is corrected by two thirds of the change that r²SCAN shows from that mesh to a converged one, since HSE06's electronic permittivity changed by about that share in our tests. Uncorrected, the mean electronic permittivity is 5.21.", "Where the gap without exact exchange is narrow or closed, as it is here, HSE06's electronic permittivity can be far off."]}, "run_times": {"this_property": ["HSE06 single point (12 atoms, 24 k-points): 15 s on 16 vCPUs (AMD EPYC).", "HSE06 DFPT permittivity and Born charges with their ground state (12 atoms, 24 k-points): 7.1 min on 16 vCPUs (AMD EPYC).", "r²SCAN DFPT permittivity and Born charges with their ground state (12 atoms, 24 k-points): 1.8 min on 4 vCPUs (AMD EPYC).", "r²SCAN DFPT permittivity and Born charges with their ground state (12 atoms, 120 k-points, further k-points of its own for the field's response): 2.2 min on 4 vCPUs (Intel Xeon Platinum 8488C).", "Together these used 2.2 vCPU-hours."]}}